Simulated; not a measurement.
{"formula": "ZrH2Te", "space_group": "R3m", "property": "band gap under pressure", "method": {"name": "r²SCAN, from cells of slightly less and more volume with the shape and atoms relaxed, at 0 K", "program": "dft", "known_error": "In our tests of r²SCAN on nine mostly stiff crystals without moments, the gap's dE/d ln V was on average 1.0 eV from the measured one and its dE/dP 7 meV per GPa, though a soft crystal's error per GPa can be many times that."}, "notes": ["The slopes leave out spin–orbit coupling, which can change them."], "caution": "Some of these results are doubtful; see the notes after them.", "structure": {"cell": {"a": 3.611, "c": 15.132}, "sites": [["Zr", "3a", 0, 0, 0], ["H", "3a", 0, 0, 0.318], ["H", "3a", 0, 0, 0.62], ["Te", "3a", 0, 0, 0.7996]], "relaxed_in": "r²SCAN", "starting_structure": "a calculated one from the Alexandria database"}, "values": {"gap_slope_with_pressure_meV_per_GPa": -18.2, "gap_slope_with_log_volume_eV": 1.62, "least_direct_gap_slope_with_log_volume_eV": 0.59, "hydrostatic_bulk_modulus_GPa": 88.8}, "ground_state": {"method": "r²SCAN", "program": "dft", "energy_above_hull_meV_per_atom": 0, "band_gap_eV": 0.43, "band_gap_with_spin_orbit_eV": 0.34, "magnetic_order": "none"}, "notes_on_the_results": {"notes": ["With 2% less and more volume (steps of 0.02 in ln V), and the shape and atoms relaxed, the pressure changes by +1.86 and −1.69 GPa, which is a bulk modulus of 88.8 GPa. Each 1% of volume changes a by 0.31% and c by 0.39%.", "The r²SCAN gap changes by −32 meV when squeezed and by +33 meV when stretched, so dE/d ln V is 1.62 eV and dE/dP is −18.2 meV per GPa.", "The least direct gap changes by −12 meV when squeezed and by +12 meV when stretched, so its dE/d ln V is 0.59 eV and its dE/dP is −6.6 meV per GPa.", "A slope of under 1 eV in the volume is within the method's error, so even its sign is unsure.", "The remaining notes are on the crystal's structure and ground state.", "In r²SCAN, a gap as narrow as this crystal's is often half the real one, or less."]}, "run_times": {"this_property": ["r²SCAN relaxation in a fixed cell, 7 runs (4 atoms, 700 k-points): from 11 s (1 step) to 21 s (3 steps) on 4 vCPUs (Intel Xeon), summing to 1.8 min.", "r²SCAN single point with band energies, 3 runs (4 atoms, 392 k-points, bands at 55 k-points): 6 s each on 4 vCPUs (Intel Xeon), summing to 18 s.", "Together these used 8.5 vCPU-minutes."]}}